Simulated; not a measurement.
{"formula": "Mn3Pd12Ag", "space_group": "P4/mmm", "property": "relaxed structure and formation energy", "method": {"name": "r²SCAN", "program": "dft", "known_error": "On magnetic metals in our tests, it missed measured formation enthalpies by 0.08 eV per atom and volumes by 2% on average. Its competing phases and elements may have used any of our builds. Put on one zero, their energies agreed within 0.13 meV per atom in nine of ten, but about one magnetic run in fifty ended in another state."}, "notes": ["A learned potential took the relaxation's first steps, and DFT finished it. No distortion of lower symmetry was looked for, except any that an order of spins or orbitals brings, so the crystal may be unstable against one.", "The hull is built from a list of measured and predicted phases of these elements, in the same method. Most of those were relaxed by a learned potential and then loosely by DFT, which in a few left the potential's cell as it was.", "In our tests the cohesive energies of 22 transition metals missed by 0.4 eV per atom on average, and a compound carries its elements' errors in proportion.", "The states at the Fermi level are averaged over about 0.1 eV.", "A label such as Mn1 counts that element's sites, in the structure's order.", "The formation energy is relative to antiferromagnetic δ-Mn (lower in r²SCAN than its usual form), fcc Pd (ferromagnetic in r²SCAN, unlike the real metal; the moments lower that metal by about 10 meV per Pd atom) and fcc Ag.", "Our list of phases has no other structure of this formula, so none was compared.", "r²SCAN can give a metal moments that are too large, or that the real one lacks, and can choose the wrong order."], "caution": "Some of these results are doubtful; see the notes after them.", "structure": {"cell": {"a": 3.913, "c": 15.688}, "sites": [["Mn", "1a", 0, 0, 0], ["Mn", "2g", 0, 0, 0.2483], ["Pd", "1c", 0.5, 0.5, 0], ["Pd", "1d", 0.5, 0.5, 0.5], ["Pd", "2h", 0.5, 0.5, 0.2476], ["Pd", "4i", 0, 0.5, 0.124], ["Pd", "4i", 0, 0.5, 0.3709], ["Ag", "1b", 0, 0, 0.5]], "relaxed_in": "r²SCAN", "before_relaxation": {"source": "a calculated one from the Alexandria database", "space_group": "P4/mmm", "cell": {"a": 3.943, "c": 15.772}, "sites": [["Mn", "1a", 0, 0, 0], ["Mn", "2g", 0, 0, 0.2474], ["Pd", "1c", 0.5, 0.5, 0], ["Pd", "1d", 0.5, 0.5, 0.5], ["Pd", "2h", 0.5, 0.5, 0.2469], ["Pd", "4i", 0, 0.5, 0.1236], ["Pd", "4i", 0, 0.5, 0.3699], ["Ag", "1b", 0, 0, 0.5]]}}, "values": {"formation_energy_eV_per_atom": -0.282, "energy_above_hull_meV_per_atom": 8, "cohesive_energy_eV_per_atom": 4.14, "band_gap_eV": 0.0, "states_at_fermi_level_per_eV_per_atom": 0.87, "unenhanced_sommerfeld_coefficient_mJ_per_K2_per_mol_of_atoms": 2.05, "density_g_per_cm3": 10.71, "volume_Å3_per_atom": 15.01, "magnetic_order": "antiferromagnetic", "kind_of_order_is_decided_in_this_method": false, "net_moment_μB_per_formula_unit": 0.0, "dimensions_of_bonding": 3, "is_polar": false, "nearest_neighbours_Å": {"Mn–Pd": 2.74, "Pd–Pd": 2.75, "Pd–Ag": 2.77}, "neighbours": {"Mn1 and Mn2": "12 Pd at 2.74 to 2.77 Å [cuboctahedron]", "Pd1, Pd3 and Pd4": "8 Pd at 2.75 to 2.77 Å and 4 Mn at 2.76 to 2.77 Å [cuboctahedron]", "Pd2": "4 Ag at 2.77 Å and 8 Pd at 2.82 Å [cuboctahedron]", "Pd5": "2 Mn at 2.74 Å, 8 Pd (2 at 2.75, 4 at 2.77 and 2 at 2.82 Å) and 2 Ag at 2.82 Å [cuboctahedron]", "Ag": "12 Pd (4 at 2.77 and 8 at 2.82 Å) [cuboctahedron]"}, "shortest_distances_of_other_pairs_Å": {"Mn–Mn": 3.9, "Ag–Ag": 3.91, "Mn–Ag": 3.95}, "lowest_mixture_of_other_formulas": [{"formula": "Mn3Pd11", "space_group": "Cmmm", "share_of_atoms": 0.875, "formation_energy_eV_per_atom": -0.321, "structure_is_from": "our own calculations"}, {"formula": "PdAg", "space_group": "R-3m", "share_of_atoms": 0.125, "formation_energy_eV_per_atom": -0.076, "structure_is_from": "the Materials Project"}], "energy_above_that_mixture_meV_per_atom": 8}, "notes_on_the_results": {"notes": ["The relaxed crystal is itself among the listed phases, one from Alexandria.", "The magnetic order is undecided, since the lowest states are too close to rank with confidence."]}, "run_times": {"relaxation_and_ground_state": ["The learned potential PET-OMat, first guess at the structure, which DFT may not use (16 atoms): 9 s on 4 vCPUs (AMD EPYC).", "r²SCAN single point, 5 runs (16 atoms, spin-polarised): from 17 s (32 k-points) to 77 s (196 k-points, light settings) on 4 vCPUs (Intel Xeon), summing to 4.0 min.", "r²SCAN single point, 15 runs (spin-polarised): from 11 s (16 atoms, 256 k-points, light settings) to 3.4 min (32 atoms, 576 k-points) on 16 vCPUs, summing to 11 min.", "r²SCAN relaxation (16 atoms, 196 k-points, spin-polarised, 4 steps): 39 s on 16 vCPUs (Intel Xeon).", "r²SCAN single point, 2 runs (spin-polarised): 5.0 min (16 atoms, 864 k-points) and 11 min (32 atoms, 324 k-points) on 32 vCPUs.", "r²SCAN single point with band energies (32 atoms, 576 k-points, bands at 77 k-points, spin-polarised): 2.4 min on 16 vCPUs (AMD EPYC).", "Together these used 13 vCPU-hours."]}}